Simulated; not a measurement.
{"formula": "SrNiPdBi2", "space_group": "P2_1/m", "property": "optical response and colour of a metal", "method": {"name": "r²SCAN", "program": "dft", "known_error": "In our tests on 21 metals, its reflectance near 633 nm missed the measured one by 4 percentage points in the median, but by 19 to 28 in copper, TiN and AuAl₂, and in an earlier test by 38 in VN."}, "notes": ["The spectrum is that of independent particles, without local fields or spin–orbit coupling. The free electrons' damping isn't calculated, but taken as 0.1 eV. The transitions between bands are smeared by 0.1 eV, and their lifetimes, which would smooth peaks and dips, are left out.", "A reflectance is a flat surface's at normal incidence, and the colour is that of its mirror reflection in daylight. They and ε are means over polarisations. The film is free-standing and has that mean ε, and the sunlight is AM1.5G. The sphere is far smaller than the wavelength, and a value for a range is a mean over photon energy. The dip is the lowest clear local minimum from 390 to 750 nm, and its place is only rough.", "The lowest plasmon is taken as the first energy at which ε₁ rises through zero with an ε₂ under 2, or under 5 if that zero is sharp. The strongest peak of energy loss can lie far higher. Over 8 eV ε₁ often grazes zero, so the plasmon can be many eV wide, and another zero could have counted. Its energy hasn't been tested against measurement."], "values": {"unscreened_plasma_energy_of_free_electrons_eV": 3.81, "least_unscreened_plasma_energy_over_polarisations_eV": 2.69, "polarisation_of_plasmon_and_onset": "in the direction in which the crystal conducts best", "lowest_plasmon_eV": 13.15, "interband_onset_eV": null, "reflectance_percent": {"450 nm": 35, "550 nm": 36, "633 nm": 54, "650 nm": 56}, "permittivity_at_633_nm": {"ε1": -4.4, "ε2": 7.6}, "dip_in_reflectance": {"wavelength_nm": 500, "reflectance_percent": 30}, "interband_ε2": {"0.5 eV": 81, "0.75 eV": 53, "1 eV": 33, "1.25 eV": 19, "1.5 eV": 13, "2 eV": 7.1, "3 eV": 12, "5 eV": 5.9}, "plasmonic_quality_−ε1/ε2_at_633_nm": 0.57, "colour_CIELAB": {"L*": 69, "a*": 15, "b*": 6, "C*": 16}, "sunlight_absorbed_by_an_opaque_piece_percent": 41, "daylight_through_a_10_nm_film_percent": 52, "width_of_hyperbolic_range_eV": 0.0, "absorption_of_a_small_sphere_in_water_um2_per_um3": {"400 to 700 nm": 23, "700 to 1350 nm": 6.8}, "mean_interband_ε2_from_800_to_2500_nm": 36}, "structure": {"cell": {"a": 4.822, "b": 4.771, "c": 10.377, "beta": 91.15}, "sites": [["Sr", "2e", 0.2434, 0.25, 0.2388], ["Ni", "2e", 0.2521, 0.25, 0.6141], ["Pd", "2e", 0.7887, 0.25, 0.9998], ["Bi", "2e", 0.2738, 0.25, 0.863], ["Bi", "2e", 0.7491, 0.25, 0.5003]], "relaxed_in": "r²SCAN", "starting_structure": "a calculated one, made by putting other elements into a structure from the Materials Project or the Crystallography Open Database and relaxing it with the learned potential PET-OMat"}, "ground_state": {"method": "r²SCAN", "program": "dft", "energy_above_hull_meV_per_atom": 45, "magnetic_order": "none"}, "notes_on_the_results": {"notes": ["The free electrons' plasma energy is 3.81 eV (4.3 along b, 4.3 perpendicular to the bc plane and 2.7 along c). The plasmon is given for light polarised in the direction in which the crystal conducts best. That polarisation's ε₁ first rises through zero at 2.15 eV, but with an ε₂ of 7.5 that is too damped to count as a plasmon. The lowest zero that is sharp, or has little loss, is the plasmon at 13.15 eV.", "Up to 8 eV, the mean ε₂ of the transitions between bands has a local peak of 13 at 3.3 eV. For light polarised in the direction in which the crystal conducts best, the ε₂ of the transitions between bands is already over 1 at 0.3 eV, the lowest energy that is looked at, so no onset is given. A clear window, in which it stays under 1 just above the plasmon, is looked for only where the plasmon lies under 5 eV.", "At 633 nm, by axis, ε is −6.6 + 6.4i at 4° from c, −3.6 + 8.7i nearly perpendicular to the bc plane and −2.9 + 7.8i along b. Depending on the polarisation, the reflectance runs from 48 to 64%, a contrast of 16 points.", "Between 0.5 and 5 eV, a small sphere of it in water absorbs with its most prominent peak at 2.20 eV, where its cross-section for each volume is 35 μm² per μm³ and ε is −3.0 + 4.1i for the polarisation that absorbs most. By 5 eV that cross-section has risen further, to 69. The sphere's plasmon needs ε₁ near −3.5 and a small ε₂.", "From 4.79 eV to 6.32 eV, ε₁ is negative for one polarisation and positive for another, and that is the widest of several such stretches. But to count as hyperbolic it has to be larger in size than ε₂ in both, and no such range is 0.05 eV wide. Within that stretch it comes nearest at 4.98 eV, where ε is −1.2 + 6.0i at 4° from a and 1.0 + 5.2i nearly perpendicular to the ab plane."]}, "run_times": {"this_property": ["r²SCAN single point with independent-particle optics (10 atoms, 252 k-points, 126-point k-mesh for the optics, 175 bands, k·p interpolation between the k-points): 60 s on 16 vCPUs (AMD EPYC)."]}}